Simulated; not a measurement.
{"material": "amorphous Ga₀.₈Al₀.₂O₁.₅ on 4H-SiC", "family": "amorphous insulators on GaN and silicon carbide", "design": {"channel": "4H-SiC", "host": "Ga", "guest": "Al", "share": 0.2, "nitrogen": 0}, "what": "one cell of amorphous Ga₀.₈Al₀.₂O₁.₅", "formula": "Al10Ga40O75", "method": "Quenched from the melt with the learned potential PET-MAD, which also gave the vibrations, and relaxed with its cell in r²SCAN (our DFT code). The gap with vibrations is from one snapshot, so its difference from the gap at rest is noisy. A gap is at Γ. It passes over one filled level for every 20 anions, and up to as many empty ones that are spread over fewer than ten atoms. The optical permittivity is from r²SCAN in VASP.", "check_against_measurements": {"summary": "Barriers for holes were compared with 18 photoemission values from three groups, mostly of simple oxides on GaN. A change of insulator within one group's values was 0.63 eV off, against 1.03 eV for predicting no change, but among the metal oxides alone it was hardly better than predicting no change. Barriers for electrons failed the same check (1.6 eV off, no better than no change), and oxynitrides, the interface's own dipole and the other properties are unchecked.", "properties": {"barrier for holes": {"bar": "missed, with an error in a change of 0.63 eV, where 0.5 was allowed and predicting no change gives 1.03", "least_change_taken_as_resolved": "0.65 eV"}}, "failed": {"barrier for electrons": "an error in a change of 1.63 eV, against a bar of 0.50 and 1.60 for predicting no change"}}, "known_limit": "Against 12 measured cases on GaN and SiC, ten of this method's conduction edges were within about 0.8 eV, as often high as low. MgO's was about 3 eV too low, and that of an oxide of Al and Ti 1.5 eV too high. So a change in the barrier for electrons between insulators was no better than predicting none.", "caveats": ["By our own rule, a cell is partly crystallised if its cations' strongest Bragg peak is over half a perfect crystal's. Glassy ones have 0.15 to 0.4 of it, and some lie between.", "The hybrid's gaps of these glasses can miss those of real films by about 2 eV either way. Silica's is 9.9 eV against a measured 8.9 (Afanas'ev and Stesmans, 2000), and MgO's barriers on GaN are 2.3 eV for holes and 0.1 for electrons, against a measured 1.2 and 2.8 (Supardan and colleagues, 2019)."], "quench_ps": 14.7, "partly_crystallised": false, "density_g_cm3": 4.635, "optical_permittivity_zz": 3.275, "gap_ev": {"r2scan": 2.667, "hse06": 3.819, "dielectric_dependent_pbe0": 5.117, "dielectric_dependent_pbe0_with_vibrations": 4.735}, "cations": {"Al": {"anions_around": 4.4, "median_bond_angstrom": 1.796}, "Ga": {"anions_around": 4.4, "median_bond_angstrom": 1.888}}, "largest_force_left_ev_angstrom": 0.052, "structure_from_learned_potential": {"lattice_angstrom": [[11.545, 0.0, 0.0], [0.0, 11.545, 0.0], [0.0, 0.0, 11.545]], "sites_fractional": [["Al", 0.5598, 0.7628, 0.0738], ["O", 0.1608, 0.1149, 0.1048], ["O", 0.6785, 0.7273, 0.1841], ["O", 0.0959, 0.7879, 0.9069], ["Ga", 0.3508, 0.7405, 0.6683], ["O", 0.3749, 0.1043, 0.0137], ["O", 0.107, 0.503, 0.1029], ["Al", 0.3293, 0.7869, 0.2292], ["O", 0.799, 0.0945, 0.8671], ["Ga", 0.6312, 0.3745, 0.0867], ["Ga", 0.275, 0.2464, 0.5853], ["O", 0.0617, 0.2662, 0.4833], ["O", 0.5829, 0.5227, 0.1313], ["Al", 0.4221, 0.2731, 0.3301], ["O", 0.7445, 0.5748, 0.7399], ["Ga", 0.8276, 0.9736, 0.396], ["O", 0.8731, 0.7787, 0.7707], ["O", 0.0724, 0.0463, 0.8975], ["O", 0.6513, 0.3502, 0.7458], ["O", 0.8977, 0.6328, 0.5365], ["O", 0.9263, 0.5962, 0.949], ["Ga", 0.0138, 0.5317, 0.4782], ["O", 0.2063, 0.7468, 0.1512], ["Ga", 0.2443, 0.3371, 0.8412], ["O", 0.7284, 0.5185, 0.4023], ["Ga", 0.9998, 0.7965, 0.3019], ["O", 0.7017, 0.068, 0.4285], ["O", 0.916, 0.1188, 0.0746], ["Ga", 0.7306, 0.5918, 0.085], ["O", 0.9601, 0.7114, 0.1627], ["Al", 0.4014, 0.2447, 0.054], ["Ga", 0.667, 0.8754, 0.2344], ["O", 0.4461, 0.7091, 0.1697], ["Al", 0.5824, 0.4686, 0.4457], ["Ga", 0.498, 0.751, 0.4392], ["O", 0.5365, 0.4993, 0.5987], ["Ga", 0.6985, 0.2592, 0.6183], ["Ga", 0.1501, 0.5225, 0.6853], ["O", 0.6346, 0.3151, 0.4833], ["O", 0.5669, 0.8782, 0.3625], ["Ga", 0.9031, 0.9681, 0.1147], ["Ga", 0.7736, 0.6712, 0.4466], ["Ga", 0.6798, 0.2198, 0.3495], ["O", 0.4334, 0.0415, 0.5254], ["O", 0.2907, 0.6054, 0.7117], ["Ga", 0.2349, 0.6056, 0.0955], ["O", 0.4996, 0.0182, 0.7989], ["Ga", 0.1793, 0.0002, 0.2153], ["O", 0.848, 0.8096, 0.3827], ["Ga", 0.542, 0.0275, 0.4183], ["O", 0.5007, 0.6874, 0.7725], ["O", 0.5677, 0.9197, 0.1175], ["O", 0.0525, 0.6615, 0.7119], ["O", 0.6451, 0.1171, 0.6619], ["Ga", 0.8952, 0.6295, 0.6986], ["O", 0.7927, 0.9737, 0.2341], ["Ga", 0.1576, 0.2294, 0.367], ["O", 0.3499, 0.2685, 0.1983], ["Al", 0.9257, 0.207, 0.4746], ["O", 0.6531, 0.7193, 0.5394], ["O", 0.4278, 0.2466, 0.6526], ["O", 0.3189, 0.5087, 0.1902], ["Ga", 0.2318, 0.3768, 0.1508], ["O", 0.4107, 0.426, 0.8303], ["Al", 0.4929, 0.8611, 0.8239], ["O", 0.8736, 0.8583, 0.0004], ["Ga", 0.9834, 0.7329, 0.0078], ["Ga", 0.9422, 0.1508, 0.9035], ["O", 0.52, 0.6067, 0.3848], ["O", 0.7183, 0.4551, 0.9752], ["O", 0.8883, 0.4017, 0.8119], ["O", 0.23, 0.3664, 0.6767], ["O", 0.5398, 0.2748, 0.0194], ["O", 0.8412, 0.2547, 0.3594], ["O", 0.1344, 0.4601, 0.8455], ["O", 0.0077, 0.2056, 0.7563], ["O", 0.1049, 0.8483, 0.4349], ["O", 0.2816, 0.3328, 0.0024], ["O", 0.0666, 0.6528, 0.339], ["O", 0.6534, 0.8793, 0.8156], ["O", 0.9647, 0.4614, 0.345], ["Ga", 0.6712, 0.0416, 0.8031], ["Ga", 0.2571, 0.7999, 0.9245], ["O", 0.4585, 0.826, 0.9685], ["Ga", 0.496, 0.3811, 0.7046], ["Ga", 0.1877, 0.7063, 0.4338], ["Ga", 0.9943, 0.5587, 0.2131], ["O", 0.2402, 0.1726, 0.8349], ["O", 0.1622, 0.0699, 0.3592], ["O", 0.031, 0.9284, 0.2096], ["Ga", 0.4816, 0.0945, 0.6612], ["Ga", 0.3871, 0.5797, 0.8391], ["O", 0.1957, 0.1055, 0.5994], ["O", 0.1661, 0.5752, 0.521], ["O", 0.4397, 0.8092, 0.5704], ["O", 0.8419, 0.511, 0.1711], ["O", 0.5267, 0.16, 0.3242], ["O", 0.0072, 0.4557, 0.6248], ["O", 0.0015, 0.2991, 0.9862], ["O", 0.8537, 0.2663, 0.5974], ["O", 0.3285, 0.7435, 0.3743], ["Al", 0.7443, 0.4441, 0.8288], ["Ga", 0.1057, 0.9958, 0.5051], ["O", 0.0764, 0.9409, 0.672], ["O", 0.301, 0.6445, 0.9544], ["Ga", 0.0333, 0.8161, 0.7593], ["O", 0.2593, 0.9338, 0.9997], ["Ga", 0.4147, 0.9618, 0.068], ["O", 0.331, 0.9397, 0.2144], ["Ga", 0.0356, 0.2154, 0.1165], ["Ga", 0.7675, 0.7996, 0.8905], ["Ga", 0.8125, 0.4147, 0.3024], ["Al", 0.9549, 0.3312, 0.6932], ["O", 0.6716, 0.6997, 0.9724], ["O", 0.9456, 0.0508, 0.4711], ["O", 0.3325, 0.844, 0.7854], ["O", 0.4894, 0.4073, 0.3375], ["O", 0.3021, 0.2696, 0.4278], ["Al", 0.2191, 0.0785, 0.9631], ["O", 0.6969, 0.3246, 0.2241], ["Ga", 0.9999, 0.454, 0.9342], ["O", 0.1098, 0.3023, 0.2306], ["Ga", 0.6111, 0.6311, 0.6645], ["Ga", 0.1208, 0.0898, 0.7446], ["Ga", 0.4706, 0.5519, 0.2407]]}, "structure_after_r2scan": {"lattice_angstrom": [[11.478, 0.016, 0.218], [0.016, 11.393, -0.008], [0.218, -0.008, 11.672]], "sites_fractional": [["Al", 0.5637, 0.7621, 0.0728], ["O", 0.1594, 0.1201, 0.0999], ["O", 0.684, 0.7268, 0.1775], ["O", 0.0929, 0.783, 0.9069], ["Ga", 0.3447, 0.7474, 0.6738], ["O", 0.3751, 0.1024, 0.0037], ["O", 0.1174, 0.51, 0.1102], ["Al", 0.3418, 0.7979, 0.243], ["O", 0.7932, 0.0982, 0.8716], ["Ga", 0.6347, 0.368, 0.088], ["Ga", 0.277, 0.246, 0.5793], ["O", 0.0609, 0.265, 0.4765], ["O", 0.5883, 0.5193, 0.1324], ["Al", 0.4219, 0.273, 0.3233], ["O", 0.738, 0.5766, 0.7402], ["Ga", 0.8264, 0.9706, 0.396], ["O", 0.8724, 0.782, 0.7716], ["O", 0.0719, 0.0434, 0.8964], ["O", 0.6455, 0.3517, 0.7426], ["O", 0.8964, 0.6276, 0.5373], ["O", 0.9147, 0.5944, 0.957], ["Ga", 0.0183, 0.5281, 0.4768], ["O", 0.2113, 0.7553, 0.1836], ["Ga", 0.2433, 0.3371, 0.8398], ["O", 0.7281, 0.5173, 0.4008], ["Ga", 0.008, 0.7966, 0.3002], ["O", 0.6981, 0.0652, 0.4309], ["O", 0.9146, 0.1202, 0.0745], ["Ga", 0.738, 0.5871, 0.0794], ["O", 0.9705, 0.7103, 0.1645], ["Al", 0.4003, 0.2437, 0.0492], ["Ga", 0.6669, 0.8747, 0.2313], ["O", 0.4496, 0.7111, 0.1731], ["Al", 0.5806, 0.4683, 0.4448], ["Ga", 0.5001, 0.7516, 0.446], ["O", 0.5333, 0.5024, 0.5971], ["Ga", 0.6958, 0.2604, 0.6145], ["Ga", 0.15, 0.5199, 0.6821], ["O", 0.6336, 0.3144, 0.4819], ["O", 0.5628, 0.8771, 0.3591], ["Ga", 0.9034, 0.9684, 0.1168], ["Ga", 0.7775, 0.6683, 0.4455], ["Ga", 0.6798, 0.2162, 0.3485], ["O", 0.4301, 0.0393, 0.5296], ["O", 0.283, 0.6124, 0.7209], ["Ga", 0.2412, 0.6182, 0.114], ["O", 0.4973, 0.0177, 0.7985], ["Ga", 0.1818, 0.9986, 0.2038], ["O", 0.8519, 0.8066, 0.3814], ["Ga", 0.5377, 0.0268, 0.4179], ["O", 0.4974, 0.6886, 0.7776], ["O", 0.5737, 0.9209, 0.1142], ["O", 0.0466, 0.6554, 0.7136], ["O", 0.6467, 0.1156, 0.6622], ["Ga", 0.8889, 0.6331, 0.6954], ["O", 0.7921, 0.9744, 0.2373], ["Ga", 0.1591, 0.229, 0.3589], ["O", 0.3505, 0.2692, 0.1942], ["Al", 0.9248, 0.206, 0.47], ["O", 0.6555, 0.7203, 0.5391], ["O", 0.4286, 0.246, 0.6471], ["O", 0.3244, 0.5102, 0.1947], ["Ga", 0.2322, 0.3824, 0.1474], ["O", 0.4054, 0.4282, 0.8294], ["Al", 0.4935, 0.8594, 0.8263], ["O", 0.8705, 0.8575, 0.0043], ["Ga", 0.9786, 0.7302, 0.0101], ["Ga", 0.939, 0.1492, 0.9053], ["O", 0.5202, 0.6074, 0.3861], ["O", 0.7231, 0.4475, 0.9737], ["O", 0.8844, 0.4037, 0.804], ["O", 0.2361, 0.368, 0.6743], ["O", 0.5427, 0.2704, 0.0197], ["O", 0.8419, 0.2503, 0.3567], ["O", 0.1299, 0.4586, 0.843], ["O", 0.0051, 0.2025, 0.7563], ["O", 0.1051, 0.8495, 0.4317], ["O", 0.2802, 0.3314, 0.9999], ["O", 0.0677, 0.6487, 0.3441], ["O", 0.6541, 0.8803, 0.8183], ["O", 0.9628, 0.4597, 0.3466], ["Ga", 0.6697, 0.0442, 0.8035], ["Ga", 0.2515, 0.8036, 0.9285], ["O", 0.4594, 0.8285, 0.9715], ["Ga", 0.4901, 0.383, 0.7011], ["Ga", 0.1892, 0.7074, 0.432], ["Ga", 0.9971, 0.5554, 0.216], ["O", 0.2398, 0.1708, 0.8308], ["O", 0.1642, 0.0681, 0.3504], ["O", 0.0305, 0.9316, 0.2078], ["Ga", 0.4823, 0.092, 0.6616], ["Ga", 0.3788, 0.5835, 0.844], ["O", 0.1923, 0.1067, 0.5943], ["O", 0.1708, 0.5764, 0.5208], ["O", 0.4493, 0.808, 0.5828], ["O", 0.8466, 0.5071, 0.1703], ["O", 0.5261, 0.1578, 0.3229], ["O", 0.0137, 0.4481, 0.6191], ["O", 0.9958, 0.3017, 0.9843], ["O", 0.8529, 0.2642, 0.595], ["O", 0.3357, 0.7556, 0.387], ["Al", 0.7378, 0.4429, 0.826], ["Ga", 0.1066, 0.9987, 0.4985], ["O", 0.082, 0.9355, 0.6719], ["O", 0.2975, 0.65, 0.9652], ["Ga", 0.0345, 0.8125, 0.7611], ["O", 0.2494, 0.9326, 0.014], ["Ga", 0.4196, 0.9639, 0.0665], ["O", 0.3402, 0.9501, 0.2144], ["Ga", 0.0329, 0.2205, 0.1137], ["Ga", 0.7667, 0.802, 0.8934], ["Ga", 0.813, 0.4117, 0.3004], ["Al", 0.9539, 0.3264, 0.6882], ["O", 0.6714, 0.6954, 0.9699], ["O", 0.944, 0.0483, 0.4691], ["O", 0.3302, 0.8498, 0.7931], ["O", 0.492, 0.406, 0.3369], ["O", 0.301, 0.2699, 0.4227], ["Al", 0.2177, 0.0778, 0.96], ["O", 0.6999, 0.319, 0.2223], ["Ga", 0.9884, 0.4526, 0.9239], ["O", 0.1078, 0.3042, 0.2271], ["Ga", 0.6073, 0.6338, 0.6641], ["Ga", 0.1209, 0.0861, 0.7424], ["Ga", 0.4753, 0.5517, 0.2433]]}, "run_times": ["r²SCAN and HSE06 on the channel's crystal in our DFT code (8 atoms): 8 s on 16 vCPUs (Intel Xeon).", "melt, quench and vibrations of the glass with PET-MAD, 6 runs (125 atoms): 2,249 to 2,821 s each on 4 vCPUs (AMD EPYC).", "r²SCAN relaxation of the glass in our DFT code, 6 runs (125 atoms): 115 to 425 s each on 16 vCPUs (AMD EPYC, Intel Xeon).", "levels of the glass in our DFT code, once with HSE06 and twice with dielectric-dependent PBE0, 6 runs (125 atoms): 427 to 849 s each on 16 vCPUs (AMD EPYC, Intel Xeon).", "melt and quench of the insulator on the channel with PET-MAD, 10 runs (295 atoms): 1,095 to 3,168 s each on 16 vCPUs (AMD EPYC, Intel Xeon).", "r²SCAN relaxation of the stack in our DFT code, 10 runs (391 atoms): 249 to 512 s each on 16 vCPUs (Intel Xeon)."]}